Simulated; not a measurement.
{"formula": "TiVCAs", "space_group": "P-3m1", "property": "relaxed structure and formation energy", "method": {"name": "r²SCAN", "program": "dft", "known_error": "On compounds other than oxides and halides in our tests, it missed measured formation enthalpies by 0.06 eV per atom and volumes by 1.6% on average. Its competing phases and elements may have used any of our builds. Put on one zero, their energies agreed within 0.13 meV per atom in nine of ten, but about one magnetic run in fifty ended in another state."}, "notes": ["A learned potential took the relaxation's first steps, and DFT finished it. No distortion of lower symmetry was looked for, except any that an order of spins or orbitals brings, so the crystal may be unstable against one.", "The hull is built from a list of measured and predicted phases of these elements, in the same method. Most of those were relaxed by a learned potential and then loosely by DFT, which in a few left the potential's cell as it was.", "In our tests the cohesive energies of 22 transition metals missed by 0.4 eV per atom on average, and a compound carries its elements' errors in proportion.", "The states at the Fermi level are averaged over about 0.1 eV.", "A label such as C1 counts that element's sites, in the structure's order.", "The formation energy is relative to ω-Ti (lower in r²SCAN than its usual form), bcc V, graphite and black As (not its usual form).", "Our list of phases has no other structure of this formula, so none was compared."], "structure": {"cell": {"a": 3.155, "c": 11.569}, "sites": [["Ti", "2d", "1/3", "2/3", 0.0987], ["V", "2d", "1/3", "2/3", 0.4116], ["C", "1a", 0, 0, 0], ["C", "1b", 0, 0, 0.5], ["As", "2d", "1/3", "2/3", 0.7388]], "relaxed_in": "r²SCAN", "before_relaxation": {"source": "a calculated one from the Open Quantum Materials Database", "space_group": "P-3m1", "cell": {"a": 3.151, "c": 11.666}, "sites": [["Ti", "2d", "1/3", "2/3", 0.0981], ["V", "2d", "1/3", "2/3", 0.4121], ["C", "1a", 0, 0, 0], ["C", "1b", 0, 0, 0.5], ["As", "2d", "1/3", "2/3", 0.7386]]}}, "values": {"formation_energy_eV_per_atom": -0.838, "energy_above_hull_meV_per_atom": 0, "cohesive_energy_eV_per_atom": 5.8, "band_gap_eV": 0.0, "states_at_fermi_level_per_eV_per_atom": 0.25, "unenhanced_sommerfeld_coefficient_mJ_per_K2_per_mol_of_atoms": 0.59, "density_g_per_cm3": 6.19, "volume_Å3_per_atom": 12.46, "magnetic_order": "none", "dimensions_of_bonding": 3, "is_polar": false, "nearest_neighbours_Å": {"V–C": 2.09, "Ti–C": 2.15, "V–As": 2.52}, "neighbours": {"Ti": "3 C at 2.15 Å, 3 As at 2.62 Å and 9 Ti (3 at 2.92 and 6 at 3.15 Å) [TiC₃As₃ octahedron, angles 74 to 95°]", "V": "3 C at 2.09 Å, 3 As at 2.52 Å and 9 V (3 at 2.74 and 6 at 3.15 Å) [VC₃As₃ octahedron, angles 78 to 98°]", "C1": "6 Ti at 2.15 Å", "C2": "6 V at 2.09 Å", "As": "3 V at 2.52 Å and 3 Ti at 2.62 Å"}, "shortest_distances_of_other_pairs_Å": {"Ti–V": 3.62}, "lowest_mixture_of_other_formulas": [{"formula": "TiAs", "space_group": "P6_3/mmc", "share_of_atoms": 0.5, "formation_energy_eV_per_atom": -1.06, "structure_is_from": "the Materials Project"}, {"formula": "V6C5", "space_group": "P3_112", "share_of_atoms": 0.458, "formation_energy_eV_per_atom": -0.662, "structure_is_from": "the Materials Project"}, {"formula": "C", "share_of_atoms": 0.042}], "energy_above_that_mixture_meV_per_atom": -5}, "notes_on_the_results": {"notes": ["Through its 3 C and 3 As, Ti shares a face with 1 V, edges with 9 Ti, and corners with 3 Ti (Ti–C–Ti 180°) and 6 V. Through its 3 C and 3 As, V shares a face with 1 Ti, edges with 9 V, and corners with 6 Ti and 3 V (V–C–V 180°).", "No lower state came from starting with parallel spins.", "It has no gap, as the valence and conduction bands overlap, by at least 0.57 eV."]}, "run_times": {"relaxation_and_ground_state": ["The learned potential PET-OMat, first guess at the structure, which DFT may not use (8 atoms): 9 s on 4 vCPUs (AMD EPYC).", "r²SCAN single point, 5 runs (8 atoms): from 5 s (363 k-points, light settings) to 12 s (1,215 k-points) on 4 vCPUs (AMD EPYC), summing to 41 s.", "r²SCAN relaxation (8 atoms, 576 k-points, 6 steps): 10 s on 16 vCPUs (AMD EPYC).", "r²SCAN single point with band energies, 2 runs (8 atoms, 588 k-points): 10 s (bands at 230 k-points) and 13 s (bands at 874 k-points) on 16 vCPUs (AMD EPYC).", "r²SCAN single point with band energies, 2 runs (8 atoms, 588 k-points): 10 s (bands at 42 k-points) and 13 s (bands at 88 k-points) on 4 vCPUs (AMD EPYC).", "Together these used 14 vCPU-minutes."]}}